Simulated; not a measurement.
{"fragment": "CHCC", "formula": "C3H", "covered_by": "Al*, 16 in the cell, or 15.6 a nm²", "face": "IrAl(110)", "about": "Part of a network of reactions for the thermal atomic layer deposition of IrAl on itself. The slab was cut from the crystal at rev-vdW-DF2's lattice (a = 3.006 Å), and is 6.5 Å thick, with its lowest 50% of atoms held and Al and Ir outermost. In rev-vdW-DF2 it had the lowest surface energy, by only 1 to 3%, of 8 endings of 5 low-index faces that aren't polar, each in its smallest cell, at chemical potentials midway between those of the film's equilibria with its two neighbouring solids. In rev-vdW-DF2's tests of this slab with Cl, CO and an adatom, a finer k-mesh than the energies' moved an energy of adsorption by up to 0.04 eV (2.2%), a wider cell (where the site was the same) by 0.02 eV (1.0%), and more held layers by 0.08 eV (4.1%), where the percentages are of those energies' mean size.", "method": "Plane-wave PAW DFT in our DFT code. rev-vdW-DF2 made the structures and vibrations, from starts that learned potentials proposed, and r²SCAN+rVV10, optB88-vdW and RPBE are single points on those structures. optB88-vdW is close kin to rev-vdW-DF2, so their agreement shows little. RPBE has no dispersion, so it binds large fragments too weakly, to the slab and to each other. A star marks what is adsorbed. Energies are electronic, with no zero-point energy unless they say so. PET-MAD ran with D3 dispersion. The slab is Al32Ir32, with its lowest 32 atoms held, in a cell of 1.02 nm² by 27.5 Å, with a dipole correction. Its k-mesh is 2×2 shifted for structures and 3×3 for energies, which are extrapolated from a Gaussian smearing of 0.2 eV. Each energy had a search for lower electronic states. rev-vdW-DF2's also tested for a magnet, and the other methods have spin only where it found one. In a bond or a structure the slab's atoms are marked (s) and the layer's (l), and z is from the slab's highest atom under the layer alone. Atoms count as bonded within 1.22 times the sum of their covalent radii plus 0.1 Å, and hollows of different stacking aren't told apart. Wavenumbers are with the slab held still, so by the reduced mass the stretch of a bond to one of its atoms is too low, by up to about half where that atom is much the lighter. The layer is held still too, so the stretch of a heavy atom's bond to one of its light atoms can be several times too low. The layer serves as the surface. Its atoms stay near their places in the lowest arrangement found in which all touch the slab, and none of the slab's moves by over about 1.8 Å. Each energy is taken against that layer alone. Whatever the equation names is added to the whole layer. Whether such a layer would form, or last at a process's temperature, isn't tested here.", "the_layer_alone_in_rev-vdW-DF2": {"copies_by_their_bonds": {"Al to 1 Al and 2 Ir": 8, "Al to 2 Al and 1 Ir": 8}, "contacts_of_bonding_length_between_copies": {"Al–Al": 48}}, "known_errors": ["Against 9 binding energies of H, O and small molecules on Ru, Rh and Ir, derived from measurements, the mean absolute error was 0.33 eV (29% of the mean size) in rev-vdW-DF2, 0.49 (43%) in r²SCAN+rVV10, 0.33 (29%) in optB88-vdW and 0.29 (25%) in RPBE. In rev-vdW-DF2, all of them were too strong. RPBE's error is mostly that of NH₃ and two alkanes, which it binds too weakly or not at all. In rev-vdW-DF2, 7 differences between them of over 0.2 eV (0.61 on average) were 25% off, and 100% had the right sign. So rev-vdW-DF2 missed our pass mark (0.2 eV and 25%, with differences under 50% off and 85% right in sign). Trends between faces are barely tested. No measured case had a halogen, a precursor or a large ligand, or was on Mo or a compound.", "That check is of clean faces. Among spectators only two values were checked, water's binding among O on Ru and CO's barrier to burning among O on Rh (with 0.44 of a layer, against the measured 0.5), and the mean absolute error was 0.18 eV (20% of the mean size) in rev-vdW-DF2, 0.33 (37%) in r²SCAN+rVV10, 0.18 (21%) in optB88-vdW and 0.27 (30%) in RPBE. These are too few for a pass.", "A lower arrangement may exist. A fragment that is no step's reactant has seldom had such a start.", "Of 161 random states and tops on covered faces, a search twice as long from another seed found one lower by over 0.1 eV for 29 (18%), by 1.12 eV at most, and only a higher one for 25. It found one for 1 of the 2 that had none.", "In 14 random cases with no spin in the narrower cells, VASP's r²SCAN+rVV10 gave the saddles' heights over their two ends within 0.008 eV of this program's on average (1.0% of their mean size), and 0.04 eV at worst."], "search": "The learned potential PET-MAD relaxed 112 starts, and then 64 changes to the lowest. Another learned potential relaxed the lowest again, with more starts. DFT relaxed 6 of the proposed structures.", "reaction": "3 CH4(g) → CHCC* + 5.5 H2(g)", "its_energy_eV": {"covered": {"rev-vdW-DF2": 4.94, "r²SCAN+rVV10": 5.54, "optB88-vdW": 4.74, "RPBE": 5.66, "range": "0.92 eV, 18% of their mean size (0.80 eV without RPBE)", "signs": "agree"}, "clean": {"rev-vdW-DF2": 5.2, "r²SCAN+rVV10": 5.63, "optB88-vdW": 5.25, "RPBE": 6.17}}, "rise_from_the_clean_face_eV": {"rev-vdW-DF2": -0.26, "r²SCAN+rVV10": -0.09, "optB88-vdW": -0.51, "RPBE": -0.51, "range": "0.42 eV, 123% of their mean size (0.42 eV without RPBE)", "signs": "agree"}, "in_rev-vdW-DF2": {"bonded": "C to 3 Al; C to 1 Al (×2)", "bonded_on_the_clean_face": "C to 1 Al and 2 Ir; C to 1 Al; C to 1 Al and 1 Ir", "bonds_to_the_slab_Å": {"C1–Al(l)": [2.05, 2.06, 2.08], "C2–Al(l)": [2.53], "C3–Al(l)": [2.03]}, "own_bonds_Å": {"C1–C2": 1.33, "C2–C3": 1.31, "C3–H4": 1.09}, "bader_charge_e": -2.3, "bader_charges_e": {"C1": -1.46, "C2": -0.4, "C3": -0.54, "H4": 0.09}, "work_function_eV": {"the_layer_alone": 4.38, "with_it": 4.22}, "structure_Å": "C1 0.00 0.00 3.62; C2 -0.96 0.35 4.47; C3 -2.09 0.69 5.04; H4 -2.34 0.64 6.10; Al(l) -0.12 -1.77 2.57; Al(l) -0.95 0.75 1.97; Al(l) 1.72 0.73 2.70; Al(l) -3.26 1.02 3.41"}, "notes_on_the_results": {"doubts": ["CHCC* moves an atom of the slab or the layer by 1.06 Å, so it doesn't simply lie on the face as that was cut."]}, "run_times": ["a search for a fragment's layers with the learned potential PET-MAD (84 atoms): 885 s on 16 vCPUs (AMD EPYC).", "anneals by molecular dynamics, and relaxations with a learned potential, and not DFT (80 atoms): 128 s on one shared H100.", "relaxations with a learned potential, and not DFT, 2 runs (80 to 84 atoms): 1 to 22 s each on one shared H100.", "rev-vdW-DF2 relaxation of a slab in our DFT code, 10 runs (80 to 84 atoms): 44 to 230 s each on 16 vCPUs (AMD EPYC, Intel Xeon).", "rev-vdW-DF2 single point on a slab in our DFT code, with a search for lower electronic states, 4 runs (80 to 84 atoms): 26 to 405 s each on 16 vCPUs (AMD EPYC, Intel Xeon).", "a search for a fragment's poses with the learned potential PET-MAD (84 atoms): 308 s on 16 vCPUs (Intel Xeon).", "r²SCAN+rVV10 single point on a slab in our DFT code, with a search for lower electronic states, 2 runs (80 to 84 atoms): 89 to 404 s each on 16 vCPUs (AMD EPYC, Intel Xeon).", "optB88-vdW single point on a slab in our DFT code, with a search for lower electronic states, 2 runs (80 to 84 atoms): 41 to 124 s each on 16 vCPUs (AMD EPYC, Intel Xeon).", "RPBE single point on a slab in our DFT code, with a search for lower electronic states, 2 runs (80 to 84 atoms): 32 to 90 s each on 16 vCPUs (AMD EPYC, Intel Xeon).", "rev-vdW-DF2 force constants of an adsorbate by finite differences in our DFT code (84 atoms): 1,023 s on 16 vCPUs (Intel Xeon)."]}